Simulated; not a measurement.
{"formula": "Ce3Pd5Si", "space_group": "Imma", "property": "a calculation that gave no result", "of": {"calculation": "a calculation under pressure"}, "method": {"name": "a calculation under pressure, for the crystal as relaxed in r²SCAN", "program": "The DFT code for the ground state"}, "notes": ["The remaining notes are on the crystal's structure and ground state.", "r²SCAN leaves the 4f electron of trivalent Ce at the Fermi level, which can make an insulator a metal. A partly filled 4f shell has several states in r²SCAN, and a calculation can end in one that is up to 0.1 eV per atom above the lowest.", "r²SCAN can give a metal moments that are too large, or that the real one lacks, and can choose the wrong order."], "caution": "The crystal's structure or ground state is in some doubt; see the notes after the results.", "structure": {"cell": {"a": 7.351, "b": 13.103, "c": 7.594}, "sites": [["Ce", "4e", 0, 0.25, 0.6281], ["Ce", "8h", 0, 0.0495, 0.272], ["Pd", "4c", 0.25, 0.25, 0.25], ["Pd", "16j", 0.1993, 0.1059, 0.9379], ["Si", "4e", 0, 0.25, 0.0339]], "relaxed_in": "r²SCAN", "starting_structure": "a measured one from the Crystallography Open Database"}, "ground_state": {"method": "r²SCAN", "program": "dft", "energy_above_hull_meV_per_atom": 0, "magnetic_order": "ferromagnetic", "kind_of_order_is_decided_in_this_method": false}, "notes_on_the_results": {"notes": ["A strained cell's calculation didn't finish.", "The remaining notes are on the crystal's structure and ground state.", "The magnetic order is undecided, since an order that lay near or below parallel spins in rougher runs has no final run on this structure."]}, "run_times": {"this_calculation": ["r²SCAN relaxation in a fixed cell, with its SCF unconverged, 4 runs (36 atoms, 144 k-points, spin-polarised): 47 to 87 min each on 16 vCPUs, summing to 4.6 h.", "r²SCAN relaxation in a fixed cell, out of memory, 3 runs (36 atoms, 144 k-points, spin-polarised): 4 to 6 s each on 32 vCPUs (Intel Xeon), summing to 14 s.", "Together these used 74 vCPU-hours."]}}